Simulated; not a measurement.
{"formula": "VWB2", "space_group": "Pmc2_1", "property": "relaxed structure and formation energy", "method": {"name": "r²SCAN", "program": "our DFT code", "known_error": "On alloys and other crystals with few anions or none in our tests, it missed measured formation enthalpies by 0.05 eV per atom and volumes by 1.5% on average. Its competing phases and elements may have used any of our builds. Put on one zero, their energies agreed within 0.13 meV per atom in nine of ten, but about one magnetic run in fifty ended in another state."}, "notes": ["A learned potential took the relaxation's first steps, and DFT finished it. No distortion of lower symmetry was looked for, except any that an order of spins or orbitals brings, so the crystal may be unstable against one.", "The values with spin–orbit coupling rest on a further run, with no atom moved. All the others leave it out. In our tests on six compounds, our DFT code and VASP differed by 0.01 eV per atom on average in the coupling's effect on the formation energy.", "The hull is built from a list of measured and predicted phases of these elements, in the same method. Most of those were relaxed by a learned potential and then loosely by DFT, which in a few left the potential's cell as it was.", "In our tests the cohesive energies of 22 transition metals missed by 0.4 eV per atom on average, and a compound carries its elements' errors in proportion.", "The states at the Fermi level are averaged over about 0.1 eV.", "A label such as B1 counts that element's sites, in the structure's order.", "The formation energy is relative to bcc V, bcc W and α-rhombohedral B."], "structure": {"cell": {"a": 3.038, "b": 4.41, "c": 5.781}, "sites": [["V", "2a", 0, 0.1297, 0], ["W", "2b", 0.5, 0.3696, 0.3493], ["B", "2a", 0, 0.3456, 0.6433], ["B", "2b", 0.5, 0.1334, 0.7122]], "relaxed_in": "r²SCAN", "before_relaxation": {"source": "a calculated one from the Alexandria database", "space_group": "Pmc2_1", "cell": {"a": 3.047, "b": 4.438, "c": 5.821}, "sites": [["V", "2a", 0, 0.13, 0], ["W", "2b", 0.5, 0.3694, 0.3495], ["B", "2a", 0, 0.3442, 0.6438], ["B", "2b", 0.5, 0.134, 0.7118]]}}, "values": {"formation_energy_eV_per_atom": -0.685, "energy_above_hull_meV_per_atom": 14, "cohesive_energy_eV_per_atom": 6.94, "band_gap_eV": 0.0, "states_at_fermi_level_per_eV_per_atom": 0.44, "unenhanced_sommerfeld_coefficient_mJ_per_K2_per_mol_of_atoms": 1.04, "density_g_per_cm3": 11.0, "volume_Å3_per_atom": 9.68, "magnetic_order": "none", "formation_energy_with_spin_orbit_eV_per_atom": -0.673, "band_gap_with_spin_orbit_eV": 0.0, "states_at_fermi_level_with_spin_orbit_per_eV_per_atom": 0.44, "dimensions_of_bonding": 3, "is_polar": true, "nearest_neighbours_Å": {"B–B": 1.83, "V–B": 2.25, "W–B": 2.28}, "neighbours": {"V": "7 B (3 at 2.25, 3 at 2.27 and 1 at 2.46 Å), 6 W (2 at 2.74, 2 at 2.81 and 2 at 2.82 Å) and 4 V (2 at 3.04 and 2 at 3.11 Å)", "W": "7 B at 2.28 to 2.36 Å, 6 V (2 at 2.74, 2 at 2.81 and 2 at 2.82 Å) and 4 W (2 at 3.04 and 2 at 3.11 Å)", "B1": "2 B at 1.83 Å (112° apart), 3 V (1 at 2.25, 1 at 2.27 and 1 at 2.46 Å) and 4 W (2 at 2.28 and 2 at 2.30 Å)", "B2": "2 B at 1.83 Å (112° apart), 4 V (2 at 2.25 and 2 at 2.27 Å) and 3 W (1 at 2.33, 1 at 2.34 and 1 at 2.36 Å)"}, "lowest_mixture_of_other_formulas": [{"formula": "V5W3B8", "space_group": "Amm2", "share_of_atoms": 0.667, "formation_energy_eV_per_atom": -0.761, "structure_is_from": "our own calculations"}, {"formula": "VW3B4", "space_group": "Pmm2", "share_of_atoms": 0.333, "formation_energy_eV_per_atom": -0.532, "structure_is_by_analogy": true}], "energy_above_that_mixture_meV_per_atom": -1}, "notes_on_the_results": {"notes": ["The crystal lies 14 meV per atom above another structure of this formula, one built by analogy with a form of NbWB₂, in space group Amm2. That structure has a formation energy of −0.699 eV per atom and 9.7 Å³ per atom, and is listed with 4 atoms in its primitive cell. On its own mesh of k-points, that structure's gap is zero in r²SCAN.", "No lower state came from starting with parallel or opposed spins."]}, "run_times": {"relaxation_and_ground_state": ["The learned potential PET-OMat, first guess at the structure, which DFT may not use (8 atoms): 7 s on 4 vCPUs (AMD EPYC).", "Our DFT code, r²SCAN single point, 10 runs: from 9 s (8 atoms, 120 k-points, spin-polarised) to 32 s (16 atoms, 192 k-points, spin-polarised, light settings) on 4 vCPUs (AMD EPYC), summing to 2.8 min.", "Our DFT code, r²SCAN single point, 2 runs (16 atoms, 210 k-points, spin-polarised, light settings): 12 to 13 s each on 16 vCPUs (AMD EPYC).", "Our DFT code, r²SCAN relaxation (8 atoms, 500 k-points, 6 steps): 9 s on 16 vCPUs (AMD EPYC).", "Our DFT code, r²SCAN single point with band energies (8 atoms, 540 k-points, bands at 462 k-points): 9 s on 16 vCPUs (AMD EPYC).", "Our DFT code, r²SCAN single point with density of states (8 atoms, 256 k-points, 2,048-point k-mesh for the density of states): 17 s on 4 vCPUs (AMD EPYC).", "Our DFT code, r²SCAN+SOC single point with density of states (8 atoms, 256 k-points, 2,048-point k-mesh for the density of states): 21 s on 16 vCPUs (AMD EPYC).", "Together these used 30 vCPU-minutes."]}}